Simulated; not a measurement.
{"formula": "CaLaNi8C2", "space_group": "P6/mmm", "property": "relaxed structure and formation energy", "method": {"name": "r²SCAN", "program": "dft", "known_error": "On alloys and other crystals with few anions or none in our tests, it missed measured formation enthalpies by 0.05 eV per atom and volumes by 1.5% on average. Its competing phases and elements may have used any of our builds. Put on one zero, their energies agreed within 0.13 meV per atom in nine of ten, but about one magnetic run in fifty ended in another state."}, "notes": ["A learned potential took the relaxation's first steps, and DFT finished it. No distortion of lower symmetry was looked for, except any that an order of spins or orbitals brings, so the crystal may be unstable against one.", "The hull is built from a list of measured and predicted phases of these elements, in the same method. Most of those were relaxed by a learned potential and then loosely by DFT, which in a few left the potential's cell as it was.", "In our tests the cohesive energies of 22 transition metals missed by 0.4 eV per atom on average, and a compound carries its elements' errors in proportion.", "The states at the Fermi level are averaged over about 0.1 eV.", "A label such as Ni1 counts that element's sites, in the structure's order.", "Our list of phases has no other structure of this formula, so none was compared."], "structure": {"cell": {"a": 5.036, "c": 6.709}, "sites": [["Ca", "1a", 0, 0, 0], ["La", "1b", 0, 0, 0.5], ["Ni", "2d", "1/3", "2/3", 0.5], ["Ni", "6i", 0.5, 0, 0.1914], ["C", "2c", "1/3", "2/3", 0]], "relaxed_in": "r²SCAN", "before_relaxation": {"source": "a calculated one, made by putting other elements into a structure from the Materials Project or the Crystallography Open Database and relaxing it with the learned potential PET-OMat", "space_group": "P6/mmm", "cell": {"a": 5.076, "c": 6.719}, "sites": [["Ca", "1a", 0, 0, 0], ["La", "1b", 0, 0, 0.5], ["Ni", "2d", "1/3", "2/3", 0.5], ["Ni", "6i", 0.5, 0, 0.1912], ["C", "2c", "1/3", "2/3", 0]]}}, "values": {"formation_energy_eV_per_atom": -0.194, "energy_above_hull_meV_per_atom": 14, "cohesive_energy_eV_per_atom": 5.07, "band_gap_eV": 0.0, "states_at_fermi_level_per_eV_per_atom": 0.65, "unenhanced_sommerfeld_coefficient_mJ_per_K2_per_mol_of_atoms": 1.53, "density_g_per_cm3": 7.58, "volume_Å3_per_atom": 12.28, "magnetic_order": "none", "dimensions_of_bonding": 3, "is_polar": false, "nearest_neighbours_Å": {"Ni–C": 1.94, "Ni–Ni": 2.52, "Ca–Ni": 2.83, "La–Ni": 2.91}, "neighbours": {"Ca": "12 Ni at 2.83 Å, 6 C at 2.91 Å and 2 La at 3.35 Å", "La": "18 Ni (6 at 2.91 and 12 at 3.26 Å) and 2 Ca at 3.35 Å", "Ni1": "9 Ni (6 at 2.53 and 3 at 2.91 Å) and 3 La at 2.91 Å", "Ni2": "2 C at 1.94 Å (97° apart), 7 Ni (4 at 2.52, 2 at 2.53 and 1 at 2.57 Å), 2 Ca at 2.83 Å and 2 La at 3.26 Å", "C": "6 Ni at 1.94 Å and 3 Ca at 2.91 Å"}, "lowest_mixture_of_other_formulas": [{"formula": "LaNi5", "space_group": "P6/mmm", "share_of_atoms": 0.5, "formation_energy_eV_per_atom": -0.235, "structure_is_from": "the Materials Project"}, {"formula": "CaNiC2", "space_group": "Cc", "share_of_atoms": 0.333, "formation_energy_eV_per_atom": -0.273, "structure_is_from": "our own calculations"}, {"formula": "Ni", "share_of_atoms": 0.167}], "energy_above_that_mixture_meV_per_atom": 14}, "notes_on_the_results": {"notes": ["Through its 6 C, Ca shares edges with 6 Ca. That count leaves out La and Ni.", "The formation energy is relative to fcc Ca, double hcp La, ferromagnetic fcc Ni and graphite.", "No lower state came from starting with parallel or opposed spins. The first, coarse run had moments, which died in the relaxation."]}, "run_times": {"relaxation_and_ground_state": ["r²SCAN single point, 8 runs (12 atoms): from 8 s (294 k-points, light settings) to 30 s (294 k-points, spin-polarised, light settings) on 4 vCPUs (AMD EPYC), summing to 2.5 min.", "r²SCAN single point, 4 runs (spin-polarised, light settings): from 10 s (24 atoms, 147 k-points) to 18 s (12 atoms, 294 k-points) on 16 vCPUs (AMD EPYC), summing to 64 s.", "r²SCAN relaxation, 2 runs (12 atoms, 384 k-points, spin-polarised, 5 steps): 16 to 17 s each on 16 vCPUs (AMD EPYC).", "r²SCAN single point with band energies (12 atoms, 384 k-points, bands at 146 k-points): 10 s on 16 vCPUs (AMD EPYC).", "Together these used 39 vCPU-minutes."]}}